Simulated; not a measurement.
{"formula": "GaGeAsS", "space_group": "P3m1", "property": "effective masses", "method": {"name": "r²SCAN+rVV10 without spin–orbit coupling or phonons, as the bare bands' conductivity masses, averaged over each edge's carriers at 300 K", "program": "The DFT code and BoltzTraP2 26.3.1", "known_error": "In our tests against HSE06 with spin–orbit coupling, r²SCAN's mean masses were 8% off for the electrons of 12 semiconductors and 13% off for the holes of nine, which were mostly too light."}, "notes": ["A carrier's mass is the harmonic mean over directions.", "The distance to the next band is the least at one k-point, among the states within 0.1 eV of the edge.", "Coordinates of k are in the reciprocal axes of the conventional cell.", "The remaining notes are on the crystal's structure and ground state.", "The gap in r²SCAN+rVV10 is typically 20 to 30% too narrow, by our tests."], "caution": "Some of these results are doubtful; see the notes after them.", "structure": {"cell": {"a": 3.701, "c": 7.781}, "sites": [["Ga", "1a", 0, 0, 0], ["Ge", "1a", 0, 0, 0.3117], ["As", "1b", "1/3", "2/3", 0.4587], ["S", "1c", "2/3", "1/3", 0.8719]], "relaxed_in": "r²SCAN+rVV10", "starting_structure": "a calculated one from the Alexandria database"}, "values": {"electron_mass_mₑ": 0.29, "electron_masses_by_direction_mₑ": {"in the ab plane": 0.28, "along c": 0.34}, "electron_density_of_states_mass_mₑ": 0.99, "effective_density_of_conduction_states_at_300_K_per_cm3": 2.5e+19, "conduction_bottom_at": "M", "distance_to_the_next_conduction_band_eV": 0.58, "hole_mass_mₑ": 0.4, "hole_masses_by_direction_mₑ": {"in the ab plane": 1.7, "along c": 0.16}, "hole_density_of_states_mass_mₑ": 1.2, "effective_density_of_valence_states_at_300_K_per_cm3": 3.2e+19, "valence_top_at": "near k = (0.03, 0.01, 0.5)", "distance_to_the_next_valence_band_eV": 0.41}, "ground_state": {"method": "r²SCAN+rVV10", "program": "dft", "energy_above_hull_meV_per_atom": 42, "magnetic_order": "none"}, "notes_on_the_results": {"notes": ["HSE06 puts the conduction bottom at A, so the electrons' masses may differ from these.", "HSE06 puts the valence top at A, so the holes' masses may differ from these."]}, "run_times": {"this_property": ["r²SCAN+rVV10 single point with band energies, 7 runs (4 atoms, 108 k-points): from 5 s (bands at 1 k-point) to 14 s (bands at 320 k-points) on 4 vCPUs (AMD EPYC), summing to 77 s.", "BoltzTraP2, band interpolation and Boltzmann transport (4 atoms, 2 bands, 698 irreducible k-points): 31 s on 4 vCPUs (AMD EPYC).", "Together these used 7.2 vCPU-minutes."]}}